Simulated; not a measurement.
{"formula": "CaRhIrP2", "space_group": "P3_221", "property": "orbital make-up of the electronic states", "method": {"name": "r²SCAN, with Löwdin's projections of the states", "program": "our DFT code", "known_error": "In our tests on 61 crystals, our DFT code and VASP agreed within 0.05 eV on a centre and 1 point on a share nine times in ten, but another choice of orbitals often changes a share by 10 to 60% of itself, and typically moves a centre by 0.1 eV, or by 0.3 for an early metal's d and 0.7 for a metal's p."}, "notes": ["Our DFT code projects the states on free atoms' orbitals, made orthogonal by Löwdin's method, and our own script averages over energy, so counts and shares are approximate.", "A shell's centre is the mean energy of the middle 80% of its filled states, over all its element's atoms, and its marks are the means around their 10% and 90% points. Its count includes its share of the bonds, so a formally empty shell has one too.", "Energies are from the valence-band top, and states are counted down to −12 eV, or −17 for P 3p. A shell may have gaps between its marks, so its centre is a mean and needn't be a level. Weight in a distant band can pull a mark far out, and the centre too.", "The shares of the highest filled and the lowest empty state are means over any states that are degenerate with them. Those within 0.3 eV can differ, since a flatter band nearby can outweigh that state.", "The rest of the states lies in shells that aren't named, such as most elements' outer s, or in no orbital, as between the atoms. Most metals' empty p shells aren't projected on, so their neighbours' counts and shares take in part of that weight.", "The empty d shell of Ca is projected on for the shares, and not for the counts.", "The d shell of Ca is wide enough to take in part of the neighbours' states, so its weight in the filled states can be too high.", "These states are calculated without spin–orbit coupling, which would split Ir 5d."], "caution": "The crystal's structure or ground state is in some doubt; see the notes after the results.", "values": {"filled_shells": {"Rh 4d": {"electrons_per_atom": 8.3, "centre_eV": -3.34, "lower_mark_eV": -6.0, "upper_mark_eV": -1.6}, "Ir 5d": {"electrons_per_atom": 8.1, "centre_eV": -3.8, "lower_mark_eV": -6.5, "upper_mark_eV": -1.4}, "P 3p": {"electrons_per_atom": 3.7, "centre_eV": -4.72, "lower_mark_eV": -6.9, "upper_mark_eV": -1.1}}, "shares_within_0.3_eV_of_the_valence_band_top_percent": {"P 3p": 31, "Ir 5d": 23, "Rh 4d": 18, "Ca 3d": 15, "the rest": 12}, "shares_within_0.3_eV_of_the_conduction_band_bottom_percent": {"P 3p": 35, "Rh 4d": 25, "Ir 5d": 20, "Ca 3d": 9, "the rest": 10}, "shares_of_the_highest_filled_state_percent": {"P 3p": 30, "Ir 5d": 23, "Rh 4d": 21, "Ca 3d": 15, "the rest": 10}, "shares_of_the_lowest_empty_state_percent": {"Rh 4d": 40, "Ir 5d": 23, "P 3p": 13, "Ca 3d": 9, "the rest": 17}}, "structure": {"cell": {"a": 6.625, "c": 6.993}, "sites": [["Ca", "3a", 0.3963, 0, "2/3"], ["Rh", "3a", 0.8661, 0, "2/3"], ["Ir", "3b", 0.4814, 0, "1/6"], ["P", "6c", 0.1146, 0.7758, 0.0419]], "relaxed_in": "r²SCAN", "starting_structure": "a calculated one, made by putting other elements into a structure from the Materials Project or the Crystallography Open Database and relaxing it with the learned potential PET-OMat"}, "ground_state": {"method": "r²SCAN", "program": "our DFT code", "energy_above_hull_meV_per_atom": 0, "magnetic_order": "none"}, "notes_on_the_results": {"notes": ["The remaining notes are on the crystal's structure and ground state.", "In r²SCAN, a gap as narrow as this crystal's is often half the real one, or less."]}, "run_times": {"this_property": ["Our DFT code, r²SCAN single point with density of states, 2 runs (15 atoms, 5×5×5 k-mesh, 800-point k-mesh for the density of states): 38 to 40 s each on 16 vCPUs (AMD EPYC).", "Of these, the runs added for the analysis of the shells (methods run: r²SCAN) used 11 vCPU-minutes.", "Of these, the runs added for the analysis of the band edges (methods run: r²SCAN) used 10 vCPU-minutes.", "A calculation may also rest on runs that weren't added for it."]}}